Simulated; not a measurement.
{"formula": "PbCPH6Br3", "space_group": "Pm", "property": "Bader charges", "method": {"name": "r²SCAN+rVV10, with Bader's analysis of the density", "program": "our DFT code", "known_error": "In our tests on over 100 crystals, our DFT code's and VASP's mean charges of an element differed by 0.01 e in the median, and by about 0.3 e at most, in perchlorates, where our DFT code's match a calculation with all the electrons."}, "notes": ["Sites are numbered by element in the order of the structure's list, and are given only where an element's atoms differ by 0.05 e or more.", "A Bader charge is not an oxidation state: in a salt it's usually smaller, and in an alloy it also counts how the atoms share the space.", "Our own script averages the atoms' charges, and gives any maximum of the density on a bond between two like atoms of a non-metal or metalloid to those atoms.", "The values leave out spin–orbit coupling.", "The remaining notes are on the crystal's structure and ground state.", "Without spin–orbit coupling, the gap in r²SCAN+rVV10 of a halide of Tl or Pb is typically about 10% too narrow.", "With spin–orbit coupling a gap in r²SCAN+rVV10 is usually too narrow, so it needn't be nearer the real one than the gap without."], "caution": "The crystal's structure or ground state is in some doubt; see the notes after the results.", "values": {"mean_charges_e": {"Pb": 1.2, "C": -0.8, "P": 2.68, "H": -0.19, "Br": -0.66}, "charges_of_unlike_sites_e": {"H1": 0.1, "H2": -0.5, "H3": 0.12, "H4": -0.48}, "mean_basin_volumes_Å3": {"Pb": 25.1, "C": 13.9, "P": 8.6, "H": 7.7, "Br": 39.7}}, "structure": {"cell": {"a": 5.966, "b": 6.052, "c": 5.995, "beta": 95.6}, "sites": [["Pb", "1a", 0, 0, 0], ["C", "1b", 0.387, 0.5, 0.5996], ["P", "1b", 0.5944, 0.5, 0.405], ["H", "1b", 0.2211, 0.5, 0.5058], ["H", "1b", 0.8104, 0.5, 0.518], ["H", "2c", 0.4077, 0.3523, 0.7038], ["H", "2c", 0.5726, 0.3126, 0.2667], ["Br", "1a", 0.5, 0, -0.0234], ["Br", "1a", 0.9652, 0, 0.5088], ["Br", "1b", 0.9966, 0.5, 0.0268]], "relaxed_in": "r²SCAN+rVV10", "starting_structure": "a calculated one from the Alexandria database"}, "ground_state": {"method": "r²SCAN+rVV10", "program": "our DFT code", "energy_above_hull_meV_per_atom": 3, "magnetic_order": "none"}, "notes_on_the_results": {"notes": ["The remaining notes are on the crystal's structure and ground state.", "The crystal's strongest bonds, judged by their lengths, formed layers before its relaxation, and now form a three-dimensional network."]}, "run_times": {"this_property": ["Our DFT code, r²SCAN+rVV10 single point with Bader charges (12 atoms, 168 k-points): 13 s on 16 vCPUs (Intel Xeon)."]}}